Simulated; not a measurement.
{"formula": "AgCu3F9", "space_group": "P2_1/m", "property": "surface energy and work function", "of": {"face": "(1 0 -2)", "termination": "2 F, with 2 F at 0.34 Å and AgF at 0.84 Å beneath it as cut"}, "method": {"name": "r²SCAN on a slab", "program": "dft", "known_error": "In our r²SCAN tests on four faces of Fe and Ni, work functions were 0.25 to 1.0 eV too low, and Fe's mean surface energy matched measurement; other magnets' are untested."}, "notes": ["The slab was started in the crystal's magnetic order, and no other was tried at the face.", "The surface stress is rough: in our test on one face of a metal, it went from 0.8 to 1.9 N/m with the mesh and the thickness.", "The moments are sizes, for each element's outermost atoms, however deep those lie. Each is within a sphere whose radius is about 0.4 of its atom's shortest bond, so a change in that bond at the face changes the value by that alone.", "The cut breaks 8.4 Cu–F (1.92 to 1.98 Å) and 2.1 Ag–F (2.43 Å) bonds per nm², for the two new faces together.", "The slab is bare and stoichiometric. A learned potential (PET-OMat) chose its cut and starting positions, from which r²SCAN relaxed it. A reconstruction may have been missed, and no other thickness was tried.", "The remaining notes are on the crystal's structure and ground state.", "A non-collinear magnetic order, of which none was calculated, may be lower.", "Without a U, r²SCAN can turn an insulating oxide or halide with moments into a metal.", "r²SCAN can give a metal moments that are too large, or that the real one lacks, and can choose the wrong order."], "caution": "Some of these results are doubtful; see the notes after them.", "values": {"surface_energy_J_per_m2": 0.37, "work_function_eV": 7.45, "tensile_surface_stress_averaged_over_directions_N_per_m": 1.0, "outer_atoms_move_out_from_slab_middle_A": {"F": -0.07}, "moment_within_spheres_of_topmost_atoms_μB": {"Cu": 0.8}, "their_moment_within_spheres_in_the_crystal_μB": {"Cu": 1.0}}, "structure": {"cell": {"a": 5.288, "b": 7.487, "c": 7.912, "beta": 94.61}, "sites": [["Ag", "2e", 0.0322, 0.25, 0.4247], ["Cu", "2a", 0, 0, 0], ["Cu", "4f", 0.4661, 0.003, 0.6882], ["F", "2e", 0.0888, 0.25, 0.9907], ["F", "2e", 0.359, 0.25, 0.6618], ["F", "2e", 0.4408, 0.25, 0.3053], ["F", "4f", 0.1601, 0.5482, 0.7956], ["F", "4f", 0.2704, 0.5439, 0.4719], ["F", "4f", 0.3133, 0.5504, 0.1235]], "relaxed_in": "r²SCAN", "starting_structure": "a calculated one from the Alexandria database", "slab": {"atoms": 104, "thickness_A": 13.1, "surface_cell": {"a": 7.49, "b": 12.69, "gamma": 90.0}}}, "ground_state": {"method": "r²SCAN", "program": "dft", "energy_above_hull_meV_per_atom": 9, "magnetic_order": "ferrimagnetic", "kind_of_order_is_decided_in_this_method": false}, "notes_on_the_results": {"notes": ["Relaxing moves F atoms by up to 1.1 Å, so the values are of a face that has rearranged, and may no longer end as it was cut.", "The atoms of so soft a crystal can stay where the learned potential left them, with forces under the limit, so the outer atoms' moves are unsure.", "The remaining notes are on the crystal's structure and ground state.", "The magnetic order is undecided, since the lowest states are too close to rank with confidence."]}, "run_times": {"this_property": ["The learned potential PET-OMat, first guess at the structure, which DFT may not use (26 atoms): 15 s on 4 vCPUs (AMD EPYC).", "The learned potential PET-OMat, screening and relaxations of candidate slabs, 4 runs: from 73 s (at most 96 atoms, 1 face) to 3.6 min (at most 96 atoms, 10 faces) on 16 vCPUs, summing to 9.6 min.", "r²SCAN relaxation in a fixed cell, 5 runs (spin-polarised, cell with vacuum): from 4.2 min (52 atoms, 35 k-points, 7 steps) to 11 min (52 atoms, 35 k-points, 8 steps) on 16 vCPUs (Intel Xeon), summing to 38 min.", "r²SCAN single point, 8 runs (spin-polarised): from 71 s (26 atoms, 792 k-points) to 15 min (52 atoms, 77 k-points, cell with vacuum) on 16 vCPUs, summing to 44 min.", "Together these used 24 vCPU-hours.", "These runs were for 5 cuts of its faces together."]}}